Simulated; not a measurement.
{"formula": "Ca2FeO4", "space_group": "Cmce", "property": "orbital make-up of the electronic states", "method": {"name": "r²SCAN+U (U = 2.5 eV on Fe), with Löwdin's projections of the states", "program": "our DFT code", "known_error": "In our tests on eleven compounds of Cr to Ni, VASP's U, which acts on other orbitals than our DFT code's, gave the d states 1 to 9 points more of the valence edge, in one made the lowest empty state another band's, and moved the d states' centre up by up to 0.4 eV and the anion's p down by up to 0.6 in the five where those were compared, while another choice of orbitals often changes a share by 10 to 60% of itself."}, "notes": ["Our DFT code projects the states on free atoms' orbitals, made orthogonal by Löwdin's method, and our own script averages over energy, so counts and shares are approximate.", "A shell's centre is the mean energy of the middle 80% of its filled states, over all its element's atoms, and its marks are the means around their 10% and 90% points. Its count includes its share of the bonds, so a formally empty shell has one too.", "What a shell has below the lowest energy that is counted, as in the 2s bands of N, O and F, is left out, so its count can be short.", "Energies are from the Fermi level, and states are counted down to −12 eV. A shell may have gaps between its marks, so its centre is a mean and needn't be a level. Weight in a distant band can pull a mark far out, and the centre too.", "The U lowers the filled states of the shell that it acts on and raises the empty ones, so these figures depend on its size.", "Densities of states are of both spins, and are converged to about 5%, except beside narrow peaks and in dips. Those at the Fermi level are averaged over about 0.1 eV, so beside a steep edge they take in its tail.", "The rest of the states lies in shells that aren't named, such as most elements' outer s, or in no orbital, as between the atoms. Most metals' empty p shells aren't projected on, so their neighbours' counts and shares take in part of that weight.", "The empty d shell of Ca is projected on for the shares, and not for the counts.", "The d shell of Ca is wide enough to take in part of the neighbours' states, so its weight at the Fermi level can be too high.", "The remaining notes are on the crystal's structure and ground state.", "r²SCAN+U can choose the wrong magnetic order, or give one to a crystal that really has none."], "caution": "The crystal's structure or ground state is in some doubt; see the notes after the results.", "values": {"filled_shells": {"Fe 3d": {"electrons_per_atom": 5.6, "centre_eV": -6.4, "lower_mark_eV": -7.9, "upper_mark_eV": -2.8}, "O 2p": {"electrons_per_atom": 5.2, "centre_eV": -2.98, "lower_mark_eV": -5.7, "upper_mark_eV": -1.4}}, "states_at_the_fermi_level_per_eV_per_atom": 0.066, "mean_states_per_eV_per_atom_in_ranges_from_the_fermi_level": {"−1.5 to 0 eV": 0.26, "−0.3 to 0 eV": 0.082, "0 to 0.3 eV": 0.1, "0 to 1.5 eV": 0.16}, "shares_at_the_fermi_level_percent": {"O 2p": 68, "Fe 3d": 25, "Ca 3d": 3, "the rest": 5}, "states_at_the_fermi_level_per_eV_per_atom_of_its_element": {"Ca 3d": 0.006, "Fe 3d": 0.11, "O 2p": 0.078}}, "structure": {"cell": {"a": 5.306, "b": 11.613, "c": 5.419}, "sites": [["Ca", "8f", 0, 0.1435, 0.4843], ["Fe", "4a", 0, 0, 0], ["O", "8e", 0.25, 0.4845, 0.25], ["O", "8f", 0, 0.1639, 0.0462]], "relaxed_in": "r²SCAN+U (U = 2.5 eV on Fe)", "starting_structure": "a calculated one, made by putting other elements into a structure from the Materials Project or the Crystallography Open Database and relaxing it with the learned potential PET-OMat"}, "ground_state": {"method": "r²SCAN+U", "program": "our DFT code", "energy_above_hull_meV_per_atom": 1, "magnetic_order": "antiferromagnetic", "kind_of_order_is_decided_in_this_method": false}, "notes_on_the_results": {"notes": ["Within 1.5 eV of the Fermi level the density of states, per eV and atom and averaged over about 0.1 eV, is highest (0.96) at the lower end of that range. Within 1.5 eV of the Fermi level it is lowest (0.061) at −0.05 eV.", "The remaining notes are on the crystal's structure and ground state.", "The magnetic order is undecided, since the lowest states are too close to rank with confidence.", "The electrons with a U may settle in several states, and this is the lowest that a search found in this cell.", "The crystal comes out as a metal with its U, which suits insulators: a U favours moments, and an order of charges or orbitals that would open a gap can be missed."]}, "run_times": {"this_property": ["Our DFT code, r²SCAN+U single point with density of states, 2 runs (28 atoms, 108 k-points, 936-point k-mesh for the density of states, spin-polarised): 97 s to 1.7 min each on 16 vCPUs (AMD EPYC).", "Of these, the runs added for the analysis of the shells (methods run: r²SCAN+U) used 27 vCPU-minutes.", "Of these, the runs added for the analysis of the Fermi level (methods run: r²SCAN+U) used 26 vCPU-minutes.", "A calculation may also rest on runs that weren't added for it."]}}